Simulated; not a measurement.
{"formula": "CaSn4Te5", "space_group": "I4/mmm", "property": "Seebeck coefficient against doping and temperature", "of": {"carriers": "holes"}, "method": {"name": "Boltzmann equation at a constant relaxation time, on r²SCAN's bands with spin–orbit coupling and without rVV10", "program": "The DFT code and BoltzTraP2 26.3.1", "known_error": "In our tests on 18 doped crystals with gaps under 1 eV in r²SCAN, it missed 76 measured coefficients by 24 μV/K in the median, and nine in ten by under 100. Our checks add no k-points between the lines that a note describes, so a value can occasionally be off by several times what they show, above all where many bands cross near an edge, as in a supercell."}, "notes": ["The undoped values hang on the gap, and the coefficient above all on the assumption that electrons and holes have the same relaxation time. At 300 K they hold only for a perfect crystal, since a real one's defects can outnumber so few carriers.", "Each mass is that of one parabolic band with as many holes and the same conductivity or Seebeck coefficient. Those are of the holes alone, and count the undoped crystal's own among them.", "The values without an axis are for grains of all orientations side by side.", "While one sign of carrier conducts, the coefficient depends on how the relaxation time changes with energy, and not on its length. The second set of values has scattering in proportion to the density of states, which in doped crystals missed measurements by more, nearly always falling short, and sometimes had the wrong sign.", "Doping only moves the Fermi level in the static crystal's bands, which is crude at 10²¹ per cm³. Phonon drag and polarons are left out, and whether the crystal can be so doped or so heated isn't calculated.", "The remaining notes are on the crystal's structure and ground state.", "The ground state's two gaps alone don't show whether spin–orbit coupling has inverted the bands.", "With spin–orbit coupling a gap in r²SCAN+rVV10 is usually too narrow, unless the bands are inverted, so it needn't be nearer the real one than the gap without."], "caution": "Some of these results are doubtful; see the notes after them.", "values": {"net_doping_per_cm3": [1e+18, 1e+19, 1e+20, 1e+21], "seebeck_coefficient_microvolt_per_K": {"300 K": [266, 119, 72, 19], "600 K": [156, 225, 135, 45], "900 K": [95, 170, 183, 72]}, "seebeck_coefficient_with_scattering_by_density_of_states_microvolt_per_K": {"300 K": [193, 41, 0, -2], "600 K": [151, 110, 10, -2], "900 K": [104, 108, 42, 0]}, "seebeck_coefficient_by_axis_microvolt_per_K": {"a": {"300 K": [267, 121, 72, 19], "600 K": [164, 226, 131, 46], "900 K": [105, 176, 178, 72]}, "c": {"300 K": [255, 101, 66, 19], "600 K": [80, 209, 190, 42], "900 K": [2, 120, 235, 66]}}, "conductivity_over_relaxation_time_1e18_per_ohm_m_s": {"300 K": [0.48, 3.8, 21, 120], "600 K": [1.0, 3.0, 19, 110], "900 K": [3.5, 4.2, 17, 100]}, "conductivity_over_relaxation_time_by_axis_1e18_per_ohm_m_s": {"a": {"300 K": [0.65, 5.2, 29, 140], "600 K": [1.4, 4.1, 27, 140], "900 K": [4.7, 5.7, 24, 130]}, "c": {"300 K": [0.13, 0.97, 2.8, 61], "600 K": [0.27, 0.69, 4.0, 53], "900 K": [1.1, 1.2, 4.7, 45]}}, "undoped_seebeck_coefficient_microvolt_per_K": {"300 K": 112, "600 K": 98, "900 K": 84}, "undoped_seebeck_coefficient_with_scattering_by_density_of_states_microvolt_per_K": {"300 K": 214, "600 K": 138, "900 K": 102}, "undoped_seebeck_coefficient_by_axis_microvolt_per_K": {"a": {"300 K": 111, "600 K": 107, "900 K": 95}, "c": {"300 K": 118, "600 K": 8, "900 K": -12}}, "undoped_conductivity_over_relaxation_time_1e18_per_ohm_m_s": {"300 K": 0.053, "600 K": 0.92, "900 K": 3.4}, "undoped_conductivity_over_relaxation_time_by_axis_1e18_per_ohm_m_s": {"a": {"300 K": 0.073, "600 K": 1.3, "900 K": 4.6}, "c": {"300 K": 0.015, "600 K": 0.25, "900 K": 1.1}}, "undoped_carriers_of_each_sign_per_cm3": {"300 K": 6.9e+16, "600 K": 2e+18, "900 K": 1.1e+19}, "fermi_level_below_the_valence_band_top_eV": {"300 K": [-0.01, 0.08, 0.22, 0.5], "600 K": [-0.06, 0.03, 0.19, 0.48], "900 K": [-0.05, -0.02, 0.15, 0.46]}, "conductivity_mass_in_electron_masses": {"300 K": [0.059, 0.074, 0.14, 0.24], "600 K": [0.091, 0.1, 0.15, 0.25], "900 K": [0.13, 0.14, 0.16, 0.27]}, "seebeck_mass_in_electron_masses": {"300 K": [0.17, 0.21, 0.53, 0.63], "600 K": [0.28, 0.32, 0.57, 0.76], "900 K": [0.46, 0.47, 0.62, 0.82]}, "highest_power_factor_over_relaxation_time_1e10_W_per_m_K2_s": {"300 K": 16, "600 K": 43, "900 K": 73}, "doping_at_that_power_factor_per_cm3": {"300 K": 4e+20, "600 K": 3e+20, "900 K": 3e+20}, "seebeck_coefficient_at_that_power_factor_microvolt_per_K": {"300 K": 52, "600 K": 95, "900 K": 126}, "with_a_coefficient_of_at_least_100_microvolt_per_K": {"highest_power_factor_over_relaxation_time_1e10_W_per_m_K2_s": {"300 K": 5.6, "600 K": 43}, "doping_at_that_power_factor_per_cm3": {"300 K": 2e+19, "600 K": 3e+20}, "seebeck_coefficient_at_that_power_factor_microvolt_per_K": {"300 K": 100, "600 K": 101}}, "gap_of_these_bands_eV": 0.18}, "structure": {"cell": {"a": 4.479, "c": 31.822}, "sites": [["Ca", "2a", 0, 0, 0], ["Sn", "4e", 0, 0, 0.2007], ["Sn", "4e", 0, 0, 0.3997], ["Te", "2b", 0, 0, 0.5], ["Te", "4e", 0, 0, 0.1003], ["Te", "4e", 0, 0, 0.3]], "relaxed_in": "r²SCAN+rVV10", "starting_structure": "a calculated one, made by putting other elements into a structure from the Materials Project or the Crystallography Open Database and relaxing it with the learned potential PET-OMat"}, "ground_state": {"method": "r²SCAN+rVV10", "program": "dft", "energy_above_hull_meV_per_atom": 10, "magnetic_order": "none"}, "notes_on_the_results": {"notes": ["The undoped crystal's own electrons and holes change the coefficient by 10 μV/K or more up to 10¹⁹ per cm³ at 600 K and up to 10¹⁹ at 900 K, and the second set's often at heavier doping and lower temperature too. Those values hang on the gap, and on giving electrons and holes the same relaxation time. r²SCAN usually makes a gap too narrow. HSE06 gives these bands a gap of 0.32 eV.", "The bands have a gap of 0.18 eV, against a gap of 0.39 eV without spin–orbit coupling.", "The sums count the calculated bands' states within 1.2 eV of the band edges, with BoltzTraP2's limit on the Fermi function's argument (fd._FD_XMAX) set to 60. For the second set, our script finds the mean squared velocity at each energy in bins of 0.005 meV, on up to eight randomly shifted k-meshes.", "BoltzTraP2 interpolated the bands from 1,071 k-points that symmetry leaves distinct, and misses further points near the edges by about 5 meV. The crystal's lattice planes lie up to 15.9 Å apart, so each k-point near a band edge was put on a line of 16 across the zone, at right angles to those planes. As a check, the sums were repeated with lines of half as many, and with a Fourier series that is smoother from one line to the next, and on a coarser mesh of the interpolated bands, each time with other random shifts. That changes the given tables of Seebeck coefficients and conductivities by 2% or less, with a coefficient's size taken as at least 86 μV/K and at most 500.", "The highest power factor is sought among the dopings of 10¹⁷ to 10²¹ per cm³ that give the coefficient the carriers' own sign, and leave the Fermi level within 0.5 eV of the gap. At 300 and 600 K its coefficient is under 100 μV/K in size, so the carriers' own conduction of heat would leave a poor thermoelectric.", "The remaining notes are on the crystal's structure and ground state.", "In r²SCAN+rVV10, a gap as narrow as this crystal's is often half the real one, or less."]}, "run_times": {"this_property": ["r²SCAN single point, 2 runs (10 atoms): 8 s (25 k-points) and 16 s (144 k-points) on 4 vCPUs (AMD EPYC).", "r²SCAN single point with band energies, 6 runs (10 atoms, 81 k-points): from 12 s (bands at 10 k-points) to 23 s (bands at 60 k-points) on 4 vCPUs (AMD EPYC), summing to 1.7 min.", "r²SCAN+SOC single point with band energies, 4 runs (10 atoms, 81 k-points): from 18 s (bands at 22 k-points) to 3.3 min (bands at 89 k-points) on 16 vCPUs, summing to 5.7 min.", "r²SCAN+SOC single point with band energies, 3 runs (10 atoms, 81 k-points): from 2.4 min (bands at 226 k-points) to 5.1 min (bands at 227 k-points) on 16 vCPUs (Intel Xeon), summing to 10 min.", "BoltzTraP2, band interpolation and Boltzmann transport, 4 runs (10 atoms, 13 bands): from 18 s to 45 s (both of those: 1,071 irreducible k-points) on 4 vCPUs (AMD EPYC), summing to 1.8 min.", "Together these used 4.5 vCPU-hours."]}}